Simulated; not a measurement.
{"formula": "SrAu2BiSb", "space_group": "P2_1/m", "property": "electric field gradients and quadrupole couplings", "method": {"name": "r²SCAN+rVV10", "program": "dft", "known_error": "These runs use's own PAW data, which differ from the ground state's."}, "notes": ["Spin–orbit coupling is left out, which can move the gradients at and beside Au, Bi and Sb. In our tests it moved some heavy elements' by next to nothing, and Bi's in Bi₂Se₃ by over half."], "caution": "Some of these results are doubtful; see the notes after them.", "structure": {"cell": {"a": 4.848, "b": 4.654, "c": 11.672, "beta": 90.45}, "sites": [["Sr", "2e", 0.2203, 0.25, 0.2329], ["Au", "2e", 0.2233, 0.25, 0.6555], ["Au", "2e", 0.826, 0.25, 0.0099], ["Bi", "2e", 0.7427, 0.25, 0.5009], ["Sb", "2e", 0.326, 0.25, 0.8778]], "relaxed_in": "r²SCAN+rVV10", "starting_structure": "a calculated one, made by putting other elements into a structure from the Materials Project or the Crystallography Open Database and relaxing it with the learned potential PET-OMat"}, "values": {"sites": {"Sr": {"Vzz_1e21_V_per_m2": 0.5, "asymmetry": 0.43, "isotope": "87Sr", "quadrupole_coupling_size_MHz": 3.71, "highest_NQR_line_MHz": 0.608}, "Au1": {"Vzz_1e21_V_per_m2": -17.9, "asymmetry": 0.21, "isotope": "197Au", "quadrupole_coupling_size_MHz": 236, "highest_NQR_line_MHz": 119}, "Au2": {"Vzz_1e21_V_per_m2": 7.35, "asymmetry": 0.95, "isotope": "197Au", "quadrupole_coupling_size_MHz": 97.2, "highest_NQR_line_MHz": 55.4}, "Bi": {"Vzz_1e21_V_per_m2": -40.0, "asymmetry": 0.22, "Vzz_axis": "along c", "isotope": "209Bi", "quadrupole_coupling_size_MHz": 408, "highest_NQR_line_MHz": 67.8}, "Sb": {"Vzz_1e21_V_per_m2": -6.58, "asymmetry": 0.58, "isotope": "121Sb", "quadrupole_coupling_size_MHz": 86.5, "highest_NQR_line_MHz": 24.5}}}, "ground_state": {"method": "r²SCAN+rVV10", "program": "dft", "energy_above_hull_meV_per_atom": 43, "magnetic_order": "none"}, "notes_on_the_results": {"notes": ["The gradients are for atoms at rest. Vzz is the tensor's principal value of largest size. A coupling is the size of eQVzz/h, for the isotope's tabulated quadrupole moment Q (Stone, IAEA, INDC(NDS)-0833, 2021, and for Bi arXiv:2503.19488). A site's number counts its element's sites in the structure's order.", "At Bi, a coarser mesh of k-points changes the gradient by 5%.", "By Löwdin's projections in the DFT code, Bi's p orbital along the axis of Vzz holds 1.32 electrons, and the two across it 1.04 each on average. These counts move charge from anions to cations, so they compare only between sites with like neighbours, and to about 0.03 electron. In our tests such counts followed large changes of a gradient, but not always those of about 10%.", "The gradient at Au1 and Au2 is less sure than the known error says. Those of linear gold(I) were 11 to 38% too small, and those of square-planar gold(III) up to 1.9 mm/s off, most of all where the measured one is near zero.", "At Sr, Au1, Au2 and Sb, a coarser mesh of k-points may change the gradient by up to a quarter, or by 0.04 × 10²¹ V/m² where it is small.", "Where the asymmetry is near 1, Vzz's sign and axis say little."]}, "run_times": {"this_property": ["r²SCAN+rVV10 single point with electric field gradients (10 atoms, 1,440 k-points): 56 s on 16 vCPUs (Intel Xeon).", "r²SCAN+rVV10 single point with electric field gradients on a coarser k-mesh as a check (10 atoms, 720 k-points): 98 s on 4 vCPUs (Intel Xeon).", "r²SCAN+rVV10 single point (10 atoms, 336 k-points): 26 s on 16 vCPUs (AMD EPYC).", "Together these used 28 vCPU-minutes."]}}